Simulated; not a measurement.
{"series": "N₂ through sheets with a ten-atom hole (two fused rings) whose 8 rim atoms each carry one H", "what_changes": "the sheet", "about": "These values are gathered from the members' own records, and the series may have further members that aren't given here. A pair of members is compared in the methods that have both. The methods disagree on it if two put it in opposite orders, each by more than any stated margin, and it's otherwise too close to tell if one is within that margin. Signs are counted likewise. A percentage is null where the mean size is within the margin. Agreement between methods doesn't show that they're right.", "quantities": [{"quantity": "the highest saddle on the lowest way through that was found, over the free gas and the empty sheet (negative where it's no barrier to a molecule that comes from the gas), in eV", "methods_and_checks": ["Plane-wave PAW DFT in VASP 6.6.1, on a neutral, free-standing sheet. r²SCAN+rVV10 (in TaS₂ and NbS₂, rev-vdW-DF2) relaxed the minima and paths, which the learned potential PET-MAD-S 1.6 proposed, and the other functionals are single points at its structures. Energies are static, with no zero-point terms. This kind missed four of its five marks against measurements, in r²SCAN+rVV10, one of them only for want of two rates. The barriers out of bilayer silica's cage for Ar, Kr and Xe are 1% under, 11% over and 22% over those that we infer from release temperatures on Ru (Zhong et al., Adv. Funct. Mater. 29, 1806583), so their rise from Ar to Xe is 57% too steep. Ten wells on graphene are 19% deeper in all than values scaled from graphite's, and neon's twice as deep. Three wells' heights are within 4%. Of twelve measured limits on rates through perfect sheets, ten are met, and for two we have no rate. We found no measured barrier for a known vacancy, boundary or hole, so those are unchecked. The search can miss a lower path or minimum. Eight random cases were searched again, harder and from another seed: seven gave the same within 2 meV, and one a top 16% higher. In cells 1.8 times as large, three cases on graphene and h-BN had tops and wells within 7%. The other functionals are at the main one's lattice constant, so part of their spread is strain. In graphene and h-BN, RPBE gains about 0.8 eV for each Å by which the sheet's bonds lengthen in all, which can be most of a low barrier, and rev-vdW-DF2 a third of that. On the chalcogenides that turns the relaxations' noise into up to 0.01 eV, or all of helium's well. "], "members": [{"member": "graphene", "note": "At the top the sheet's bonds are 0.37 Å longer in all than when it is empty. By a fit across our cases, that alone lowers RPBE+D3(0)'s value by about 0.3 eV, as the sheet isn't at its own lattice constant, so the spread here isn't that of the fully relaxed methods.", "r²SCAN+rVV10": 0.237, "HSE06+D3(BJ)": 0.352, "rev-vdW-DF2": 0.194, "RPBE+D3(0)": -0.012}, {"member": "monolayer h-BN", "note": "At the top the sheet's bonds are 0.38 Å longer in all than when it is empty. By a fit across our cases, that alone lowers RPBE+D3(0)'s value by about 0.3 eV, as the sheet isn't at its own lattice constant, so the spread here isn't that of the fully relaxed methods.", "r²SCAN+rVV10": 0.197, "HSE06+D3(BJ)": 0.308, "rev-vdW-DF2": 0.151, "RPBE+D3(0)": -0.013}], "agreement": {"margin": 0.05, "all methods": {"on_each_member's_sign": {"agree": 0, "disagree": 0, "too_close_to_tell": 2}, "on_each_pair's_order": {"agree": 0, "disagree": 0, "too_close_to_tell": 1}}, "HSE06+D3(BJ) against r²SCAN+rVV10": {"on_each_member's_sign": {"agree": 2, "disagree": 0}, "on_each_pair's_order": {"agree": 0, "disagree": 0, "too_close_to_tell": 1}, "mean_difference": 0.113, "mean_absolute_difference_as_percent_of_the_mean_size": 52.1, "mean_absolute_difference_in_changes_between_members_as_percent_of_their_mean_size": null}, "rev-vdW-DF2 against r²SCAN+rVV10": {"on_each_member's_sign": {"agree": 2, "disagree": 0}, "on_each_pair's_order": {"agree": 0, "disagree": 0, "too_close_to_tell": 1}, "mean_difference": -0.0445, "mean_absolute_difference_as_percent_of_the_mean_size": 20.5, "mean_absolute_difference_in_changes_between_members_as_percent_of_their_mean_size": null}, "RPBE+D3(0) against r²SCAN+rVV10": {"on_each_member's_sign": {"agree": 0, "disagree": 0, "too_close_to_tell": 2}, "on_each_pair's_order": {"agree": 0, "disagree": 0, "too_close_to_tell": 1}, "mean_difference": -0.23, "mean_absolute_difference_as_percent_of_the_mean_size": 105.8, "mean_absolute_difference_in_changes_between_members_as_percent_of_their_mean_size": null}}}, {"quantity": "the lowest unbonded minimum that was found at the opening before any hump of the way through, from above, over the free gas and the empty sheet (negative where it binds), in eV", "methods_and_checks": ["Plane-wave PAW DFT in VASP 6.6.1, on a neutral, free-standing sheet. r²SCAN+rVV10 (in TaS₂ and NbS₂, rev-vdW-DF2) relaxed the minima and paths, which the learned potential PET-MAD-S 1.6 proposed, and the other functionals are single points at its structures. Energies are static, with no zero-point terms. This kind missed four of its five marks against measurements, in r²SCAN+rVV10, one of them only for want of two rates. The barriers out of bilayer silica's cage for Ar, Kr and Xe are 1% under, 11% over and 22% over those that we infer from release temperatures on Ru (Zhong et al., Adv. Funct. Mater. 29, 1806583), so their rise from Ar to Xe is 57% too steep. Ten wells on graphene are 19% deeper in all than values scaled from graphite's, and neon's twice as deep. Three wells' heights are within 4%. Of twelve measured limits on rates through perfect sheets, ten are met, and for two we have no rate. We found no measured barrier for a known vacancy, boundary or hole, so those are unchecked. The search can miss a lower path or minimum. Eight random cases were searched again, harder and from another seed: seven gave the same within 2 meV, and one a top 16% higher. In cells 1.8 times as large, three cases on graphene and h-BN had tops and wells within 7%. The other functionals are at the main one's lattice constant, so part of their spread is strain. In graphene and h-BN, RPBE gains about 0.8 eV for each Å by which the sheet's bonds lengthen in all, which can be most of a low barrier, and rev-vdW-DF2 a third of that. On the chalcogenides that turns the relaxations' noise into up to 0.01 eV, or all of helium's well. "], "members": [{"member": "graphene", "r²SCAN+rVV10": -0.125, "HSE06+D3(BJ)": -0.127, "rev-vdW-DF2": -0.112, "RPBE+D3(0)": -0.137}, {"member": "monolayer h-BN", "r²SCAN+rVV10": -0.119, "HSE06+D3(BJ)": -0.109, "rev-vdW-DF2": -0.13, "RPBE+D3(0)": -0.166}], "agreement": {"margin": 0.02, "all methods": {"on_each_member's_sign": {"agree": 2, "disagree": 0}, "on_each_pair's_order": {"agree": 0, "disagree": 0, "too_close_to_tell": 1}}, "HSE06+D3(BJ) against r²SCAN+rVV10": {"on_each_member's_sign": {"agree": 2, "disagree": 0}, "on_each_pair's_order": {"agree": 0, "disagree": 0, "too_close_to_tell": 1}, "mean_difference": 0.004, "mean_absolute_difference_as_percent_of_the_mean_size": 4.9, "mean_absolute_difference_in_changes_between_members_as_percent_of_their_mean_size": null}, "rev-vdW-DF2 against r²SCAN+rVV10": {"on_each_member's_sign": {"agree": 2, "disagree": 0}, "on_each_pair's_order": {"agree": 0, "disagree": 0, "too_close_to_tell": 1}, "mean_difference": 0.001, "mean_absolute_difference_as_percent_of_the_mean_size": 9.8, "mean_absolute_difference_in_changes_between_members_as_percent_of_their_mean_size": null}, "RPBE+D3(0) against r²SCAN+rVV10": {"on_each_member's_sign": {"agree": 2, "disagree": 0}, "on_each_pair's_order": {"agree": 0, "disagree": 0, "too_close_to_tell": 1}, "mean_difference": -0.0295, "mean_absolute_difference_as_percent_of_the_mean_size": 24.2, "mean_absolute_difference_in_changes_between_members_as_percent_of_their_mean_size": null}}}]}